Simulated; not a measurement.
{"material": "ScCu₂Ga on Ge(001)", "family": "metallic compounds on silicon and germanium", "design": {"semiconductor": "Ge", "face": "(001)", "contact": "ScCu2Ga"}, "name": "ScCu₂Ga on Ge(001)", "semiconductor": "Ge", "semiconductor_face": "(001)", "contact": "ScCu2Ga", "contact_structure": "relaxed from COD 1524876", "contact_space_group": "Fm-3m", "spin": "none, so any magnetic order is left out", "terminating_element": null, "segregated_element": null, "method": "Periodic cells of alternating semiconductor and contact, each with two interfaces and its own orientation of the contact, which takes the strain. The learned potential PET-MAD chose each cell's endings and arrangement. Our DFT code then relaxed all but the semiconductor's middle in r²SCAN (PAW, 480 eV). A barrier joins r²SCAN's Fermi level to the bulk's HSE06 band edges through the electrostatic potential in that middle, with spin–orbit coupling in the valence edge. It and the interface energy are means of the cell's two interfaces. The interface energy is against the bulk semiconductor and the strained contact, whose strain energy is the learned potential's, at the chemical potentials given, and against the pure element for any added atoms. A relaxation has settled once its forces are under 0.12 eV/Å and the next step promises under 0.03 eV, or once they are under 0.35 eV/Å and two steps have gained under 0.03 eV.", "check_against_measurements": {"summary": "This method failed its comparison with measurements on such contacts. Against published barriers of 12 compound contacts on Si and Ge, half of them sputtered nitrides and most with one reading, it was 0.30 eV off (root mean square). The difference between two contacts was 0.36 eV off, which is worse than the 0.26 eV of predicting none, and had the right sign in only 7 of 18 pairs that differ by 0.2 eV or more. Three of the nitrides, including the worst miss, had an amorphous layer at the interface, which the calculation lacks, but it fails without them too. SiGe and interface energies are unchecked. So these values are this method's, and aren't known to be a real contact's.", "properties": {}}, "known_limit": "In the comparison with measurements, six of the seven contacts on Ge whose electron barriers were calculated under 0.35 eV measure 0.49 to 0.60 eV. So a low calculated electron barrier on Ge, or a high one for holes, is probably not a real contact's.", "notes": ["every interface is clean and at 0 K; the search lets the outer 3 to 4 Å of each crystal mix, which for a reactive metal can take up most or all of the contact, as that may be only 11 Å thick", "the search is short and can miss the lowest arrangement, and the barriers have no image lowering or band bending", "the k-mesh is shifted to leave out the zone's centre, so states at a band's very edge aren't sampled; a negative barrier means that the Fermi level lies in the band, and its size is rough", "VASP supplied the band edges' small steps from the k-mesh to the true extrema, and the spin–orbit shift"], "caution": "Some of these results are doubtful; see the notes after them.", "electron_barrier_eV": 0.29, "hole_barrier_eV": 0.36, "hse06_band_gap_eV": 0.65, "interface_energy_J_per_m2": 0.19, "values_are": "means over the cells", "cells_without_a_result": 0, "barrier_standard_error_eV": 0.1, "barrier_standard_error_is": "from the 0.14 eV by which such a contact's cells usually scatter", "chemical_potentials_against_the_elements_eV": {"Ge": 0.0, "Sc": -0.55, "Cu": -0.27, "Ga": -0.55}, "cells": [{"contact_face": "(100)", "contact_strains_percent": [3.5, 3.5], "area_angstrom2": 80.5, "formula": "Cu32Ga17Ge73Sc24", "electron_barrier_eV": 0.28, "hole_barrier_eV": 0.38, "interface_energy_J_per_m2": 0.16, "depth_of_the_deepest_atom_whose_bonding_differs_from_the_bulks_angstrom": 4.4, "k_mesh": [4, 4, 1], "largest_force_eV_per_angstrom": 0.079, "relaxation_settled": true, "thickest_mixed_layer_angstrom": 2.8, "contact_atoms": 73, "contact_atoms_over_3.6_angstrom_from_the_semiconductors": 43, "structure_from_the_learned_potential": {"lattice_angstrom": [[4.013, 8.027, 0.0], [-8.027, 4.013, 0.0], [-0.201, 0.462, 34.671]], "species": ["Sc", "Sc", "Sc", "Ga", "Ga", "Ga", "Ga", "Sc", "Cu", "Cu", "Cu", "Cu", "Cu", "Cu", "Cu", "Cu", "Ge", "Ge", "Ge", "Ga", "Sc", "Sc", "Sc", "Sc", "Ge", "Ge", "Sc", "Ge", "Sc", "Ge", "Ge", "Ge", "Ge", "Ge", "Ge", "Ge", "Ge", "Ge", "Ge", "Ge", "Ge", "Ge", "Ge", "Ge", "Ge", "Ge", "Ge", "Ge", "Ge", "Ge", "Ge", "Ge", "Ge", "Ge", "Ge", "Ge", "Ge", "Ge", "Ge", "Ge", "Ge", "Ge", "Ge", "Ge", "Ge", "Ge", "Ge", "Ge", "Ge", "Ge", "Ge", "Ge", "Ge", "Ge", "Ge", "Ge", "Ge", "Ge", "Ge", "Ge", "Ge", "Ge", "Ge", "Ge", "Ge", "Ge", "Ge", "Ge", "Ge", "Ge", "Ge", "Ge", "Sc", "Ge", "Sc", "Ge", "Ge", "Ge", "Sc", "Sc", "Sc", "Sc", "Ga", "Ga", "Ga", "Ga", "Cu", "Cu", "Cu", "Cu", "Cu", "Cu", "Cu", "Cu", "Ga", "Ga", "Ga", "Sc", "Ga", "Sc", "Sc", "Sc", "Cu", "Cu", "Cu", "Cu", "Cu", "Cu", "Cu", "Cu", "Sc", "Ga", "Sc", "Ga", "Sc", "Ga", "Sc", "Ga", "Cu", "Cu", "Cu", "Cu", "Cu", "Cu", "Cu", "Cu"], "cartesian_positions_angstrom": [[-0.721, 2.312, -14.378], [-4.672, 4.279, -14.327], [1.16, 6.443, -14.307], [0.329, 9.476, -14.33], [-5.752, 7.622, -14.32], [-1.775, 5.494, -14.295], [-3.714, 11.464, -14.286], [-2.694, 8.631, -14.199], [-6.542, 5.524, -13.054], [-3.859, 6.514, -12.985], [0.078, 4.383, -12.889], [-2.591, 3.428, -12.807], [2.243, 8.334, -12.782], [-4.821, 9.712, -12.655], [-0.544, 7.94, -12.529], [-1.083, 10.326, -12.303], [-0.422, 2.28, -11.623], [0.868, 6.278, -11.521], [-4.535, 4.609, -11.465], [-2.889, 8.539, -11.423], [-5.824, 7.411, -11.278], [-1.959, 5.679, -11.162], [-3.327, 11.65, -11.247], [-2.854, 1.764, -10.581], [2.809, 6.051, -9.884], [-1.43, 10.001, -9.783], [-0.014, 2.091, -8.925], [-2.126, 7.747, -8.884], [0.143, 6.067, -8.836], [-2.026, 4.052, -8.813], [-6.016, 4.202, -8.757], [2.1, 8.117, -8.55], [-5.91, 7.905, -8.558], [-3.987, 4.102, -7.282], [-0.074, 8.124, -7.158], [-3.924, 7.963, -7.158], [-3.922, 11.976, -7.057], [-0.07, 4.038, -7.015], [-0.021, 10.144, -5.747], [-4.004, 5.999, -5.7], [-3.997, 9.959, -5.685], [0.004, 1.966, -5.639], [-0.003, 6.108, -5.651], [2.007, 6.02, -4.257], [-2.007, 2.007, -4.257], [-2.007, 6.02, -4.257], [-2.007, 10.033, -4.257], [-6.02, 6.02, -4.257], [2.007, 8.027, -2.838], [-2.007, 4.013, -2.838], [-2.007, 8.027, -2.838], [-6.02, 4.013, -2.838], [-6.02, 8.027, -2.838], [-4.013, 8.027, -1.419], [0.0, 0.0, -1.419], [0.0, 4.013, -1.419], [0.0, 8.027, -1.419], [-4.013, 4.013, -1.419], [-4.013, 10.033, 0.0], [0.0, 2.007, 0.0], [0.0, 6.02, 0.0], [0.0, 10.033, 0.0], [-4.013, 6.02, 0.0], [-2.007, 6.02, 1.419], [-2.007, 10.033, 1.419], [-6.02, 6.02, 1.419], [2.007, 6.02, 1.419], [-2.007, 2.007, 1.419], [-2.007, 8.027, 2.838], [-6.02, 4.013, 2.838], [-6.02, 8.027, 2.838], [2.007, 8.027, 2.838], [-2.007, 4.013, 2.838], [0.0, 4.013, 4.257], [0.0, 8.027, 4.257], [-4.013, 4.013, 4.257], [-4.013, 8.027, 4.257], [0.0, 0.0, 4.257], [0.029, 6.04, 5.684], [-0.11, 10.018, 5.76], [-3.988, 6.022, 5.644], [-3.912, 10.028, 5.709], [-0.062, 2.007, 5.645], [2.1, 6.117, 7.053], [-2.064, 1.948, 7.097], [-6.058, 6.038, 7.049], [-1.978, 6.344, 7.09], [-2.047, 10.061, 7.375], [-1.932, 4.175, 8.31], [-5.858, 8.252, 8.614], [2.262, 7.972, 8.689], [-6.086, 4.042, 8.87], [0.017, 2.122, 8.949], [-2.291, 8.346, 9.279], [-4.061, 6.236, 8.884], [0.025, 7.382, 9.497], [-0.037, 4.802, 9.886], [-3.715, 3.731, 9.989], [-4.022, 11.923, 11.215], [-0.07, 9.508, 11.391], [-2.022, 6.062, 11.391], [-5.871, 7.939, 11.436], [-2.924, 9.104, 11.686], [-4.918, 5.297, 11.638], [-0.901, 2.719, 11.582], [1.058, 6.916, 11.78], [-3.013, 3.746, 12.714], [-1.861, 11.165, 12.832], [-4.949, 9.987, 12.936], [-3.834, 7.112, 13.098], [-7.006, 5.84, 12.969], [2.101, 8.888, 13.052], [0.0, 4.892, 12.923], [-1.064, 7.802, 13.199], [0.062, 9.963, 14.432], [-3.918, 11.973, 14.444], [-5.972, 7.947, 14.438], [-2.914, 9.151, 14.498], [-1.963, 5.807, 14.465], [-4.864, 4.972, 14.466], [-0.981, 2.94, 14.458], [1.045, 6.881, 14.532], [2.092, 8.934, 15.9], [-1.0, 7.934, 15.903], [-1.866, 11.062, 15.997], [-4.962, 9.975, 15.976], [0.051, 4.878, 15.99], [-2.941, 3.912, 16.017], [-3.892, 7.034, 15.872], [-6.939, 5.953, 15.894], [-5.929, 7.94, 17.407], [-0.902, 2.866, 17.408], [-1.958, 5.958, 17.422], [-4.905, 5.0, 17.426], [-3.933, 11.996, 17.415], [1.027, 6.918, 17.42], [0.094, 9.901, 17.404], [-2.961, 8.948, 17.428], [-4.946, 9.986, 18.879], [0.022, 4.87, 18.89], [-1.004, 7.973, 18.902], [-3.944, 6.991, 19.003], [-6.829, 5.927, 18.932], [2.053, 8.817, 18.906], [-2.864, 3.898, 18.856], [-1.942, 10.91, 18.78]]}, "structure_relaxed_in_r2scan": {"lattice_angstrom": [[4.013, 8.027, 0.0], [-8.027, 4.013, 0.0], [-0.226, 0.449, 34.657]], "species": ["Sc", "Sc", "Sc", "Ga", "Ga", "Ga", "Ga", "Sc", "Cu", "Cu", "Cu", "Cu", "Cu", "Cu", "Cu", "Cu", "Ge", "Ge", "Ge", "Ga", "Sc", "Sc", "Sc", "Sc", "Ge", "Ge", "Sc", "Ge", "Sc", "Ge", "Ge", "Ge", "Ge", "Ge", "Ge", "Ge", "Ge", "Ge", "Ge", "Ge", "Ge", "Ge", "Ge", "Ge", "Ge", "Ge", "Ge", "Ge", "Ge", "Ge", "Ge", "Ge", "Ge", "Ge", "Ge", "Ge", "Ge", "Ge", "Ge", "Ge", "Ge", "Ge", "Ge", "Ge", "Ge", "Ge", "Ge", "Ge", "Ge", "Ge", "Ge", "Ge", "Ge", "Ge", "Ge", "Ge", "Ge", "Ge", "Ge", "Ge", "Ge", "Ge", "Ge", "Ge", "Ge", "Ge", "Ge", "Ge", "Ge", "Ge", "Ge", "Ge", "Sc", "Ge", "Sc", "Ge", "Ge", "Ge", "Sc", "Sc", "Sc", "Sc", "Ga", "Ga", "Ga", "Ga", "Cu", "Cu", "Cu", "Cu", "Cu", "Cu", "Cu", "Cu", "Ga", "Ga", "Ga", "Sc", "Ga", "Sc", "Sc", "Sc", "Cu", "Cu", "Cu", "Cu", "Cu", "Cu", "Cu", "Cu", "Sc", "Ga", "Sc", "Ga", "Sc", "Ga", "Sc", "Ga", "Cu", "Cu", "Cu", "Cu", "Cu", "Cu", "Cu", "Cu"], "cartesian_positions_angstrom": [[-0.658, 2.302, -14.357], [-4.636, 4.289, -14.305], [1.144, 6.418, -14.293], [0.364, 9.49, -14.314], [-5.765, 7.626, -14.317], [-1.762, 5.55, -14.284], [-3.66, 11.5, -14.286], [-2.64, 8.605, -14.208], [-6.495, 5.525, -12.987], [-3.897, 6.521, -12.979], [0.009, 4.41, -12.856], [-2.536, 3.444, -12.816], [2.254, 8.315, -12.799], [-4.738, 9.686, -12.829], [-0.519, 7.94, -12.532], [-1.097, 10.329, -12.307], [-0.406, 2.271, -11.606], [0.909, 6.287, -11.5], [-4.485, 4.575, -11.461], [-2.894, 8.546, -11.452], [-5.83, 7.576, -11.302], [-1.97, 5.707, -11.129], [-3.391, 11.607, -11.225], [-2.855, 1.752, -10.588], [2.779, 6.027, -9.761], [-1.451, 9.999, -9.793], [-0.016, 2.091, -8.906], [-2.124, 7.744, -8.901], [0.098, 6.043, -8.808], [-2.05, 4.013, -8.814], [-6.063, 4.163, -8.725], [2.062, 8.11, -8.531], [-5.937, 7.884, -8.538], [-4.006, 4.106, -7.28], [-0.107, 8.11, -7.127], [-3.928, 7.98, -7.17], [-3.961, 11.971, -7.04], [-0.088, 4.023, -6.973], [-0.021, 10.147, -5.74], [-4.005, 6.011, -5.703], [-4.002, 9.958, -5.673], [0.002, 1.954, -5.63], [-0.004, 6.099, -5.633], [2.007, 6.02, -4.257], [-2.007, 2.007, -4.257], [-2.007, 6.02, -4.257], [-2.007, 10.033, -4.257], [-6.02, 6.02, -4.257], [2.007, 8.027, -2.838], [-2.007, 4.013, -2.838], [-2.007, 8.027, -2.838], [-6.02, 4.013, -2.838], [-6.02, 8.027, -2.838], [-4.013, 8.027, -1.419], [0.0, 0.0, -1.419], [0.0, 4.013, -1.419], [0.0, 8.027, -1.419], [-4.013, 4.013, -1.419], [-4.013, 10.033, 0.0], [0.0, 2.007, 0.0], [0.0, 6.02, 0.0], [0.0, 10.033, 0.0], [-4.013, 6.02, 0.0], [-2.007, 6.02, 1.419], [-2.007, 10.033, 1.419], [-6.02, 6.02, 1.419], [2.007, 6.02, 1.419], [-2.007, 2.007, 1.419], [-2.007, 8.027, 2.838], [-6.02, 4.013, 2.838], [-6.02, 8.027, 2.838], [2.007, 8.027, 2.838], [-2.007, 4.013, 2.838], [0.0, 4.013, 4.257], [0.0, 8.027, 4.257], [-4.013, 4.013, 4.257], [-4.013, 8.027, 4.257], [0.0, 0.0, 4.257], [0.034, 6.032, 5.65], [-0.148, 10.011, 5.753], [-3.968, 6.017, 5.623], [-3.93, 10.022, 5.71], [-0.076, 2.001, 5.638], [2.07, 6.102, 7.048], [-2.098, 1.895, 7.069], [-6.054, 6.019, 6.992], [-1.951, 6.326, 7.046], [-2.077, 10.05, 7.41], [-1.985, 4.139, 8.244], [-5.9, 8.183, 8.557], [2.235, 7.945, 8.713], [-6.089, 4.082, 8.848], [-0.027, 2.112, 8.905], [-2.327, 8.385, 9.413], [-4.017, 6.231, 8.8], [-0.029, 7.332, 9.526], [-0.054, 4.777, 9.754], [-3.744, 3.726, 9.958], [-4.008, 11.954, 11.207], [-0.056, 9.507, 11.392], [-1.989, 6.046, 11.42], [-5.912, 7.978, 11.413], [-2.886, 9.204, 11.728], [-4.867, 5.366, 11.631], [-0.854, 2.796, 11.597], [1.099, 6.922, 11.79], [-3.005, 3.72, 12.708], [-1.818, 11.226, 12.856], [-4.938, 9.973, 12.961], [-3.818, 7.192, 13.094], [-6.989, 5.846, 12.975], [2.123, 8.922, 13.034], [0.046, 4.947, 13.036], [-1.083, 7.817, 13.234], [0.078, 9.972, 14.44], [-3.914, 11.994, 14.448], [-5.955, 7.953, 14.452], [-2.884, 9.214, 14.525], [-1.955, 5.821, 14.486], [-4.825, 5.041, 14.456], [-0.975, 2.956, 14.462], [1.062, 6.941, 14.536], [2.122, 8.955, 15.908], [-0.994, 7.935, 15.922], [-1.815, 11.134, 15.99], [-4.975, 9.987, 15.984], [0.08, 4.913, 15.972], [-2.95, 3.919, 16.01], [-3.869, 7.093, 15.881], [-6.933, 5.958, 15.888], [-5.92, 7.956, 17.414], [-0.904, 2.873, 17.401], [-1.962, 5.96, 17.422], [-4.894, 5.014, 17.429], [-3.912, 11.998, 17.419], [1.04, 6.924, 17.43], [0.111, 9.922, 17.398], [-2.963, 8.96, 17.441], [-4.932, 10.006, 18.924], [-0.005, 4.842, 18.872], [-0.982, 7.987, 18.869], [-3.964, 6.975, 19.007], [-6.796, 5.944, 18.935], [2.049, 8.788, 18.926], [-2.821, 3.908, 18.883], [-1.933, 10.9, 18.776]]}}, {"contact_face": "(311)", "contact_strains_percent": [6.9, -3.3], "area_angstrom2": 96.6, "formula": "Cu42Ga21Ge90Sc28", "electron_barrier_eV": 0.31, "hole_barrier_eV": 0.34, "interface_energy_J_per_m2": 0.21, "rough_electron_barriers_at_the_semiconductors_upper_and_lower_faces_from_the_field_in_its_middle_eV": [0.19, 0.43], "depth_of_the_deepest_atom_whose_bonding_differs_from_the_bulks_angstrom": 4.4, "k_mesh": [4, 2, 1], "largest_force_eV_per_angstrom": 0.039, "relaxation_settled": true, "thickest_mixed_layer_angstrom": 1.8, "contact_atoms": 91, "contact_atoms_over_3.6_angstrom_from_the_semiconductors": 57, "structure_from_the_learned_potential": {"lattice_angstrom": [[-8.027, 0.0, 0.0], [-4.013, -12.04, 0.0], [1.601, 2.527, 35.481]], "species": ["Cu", "Cu", "Cu", "Ga", "Ga", "Ga", "Cu", "Cu", "Cu", "Sc", "Cu", "Sc", "Sc", "Cu", "Ga", "Cu", "Ga", "Ga", "Cu", "Sc", "Cu", "Sc", "Cu", "Ge", "Sc", "Ge", "Sc", "Ge", "Ge", "Ge", "Ge", "Sc", "Ge", "Ge", "Ge", "Ge", "Ge", "Ge", "Ge", "Ge", "Ge", "Ge", "Ge", "Ge", "Ge", "Ge", "Ge", "Ge", "Ge", "Ge", "Ge", "Ge", "Ge", "Ge", "Ge", "Ge", "Ge", "Ge", "Ge", "Ge", "Ge", "Ge", "Ge", "Ge", "Ge", "Ge", "Ge", "Ge", "Ge", "Ge", "Ge", "Ge", "Ge", "Ge", "Ge", "Ge", "Ge", "Ge", "Ge", "Ge", "Ge", "Ge", "Ge", "Ge", "Ge", "Ge", "Ge", "Ge", "Ge", "Ge", "Ge", "Ge", "Ge", "Ge", "Ge", "Ge", "Ge", "Ge", "Ge", "Ge", "Ge", "Ge", "Ge", "Ge", "Ge", "Ge", "Ge", "Ge", "Ge", "Ge", "Sc", "Ge", "Ge", "Ge", "Sc", "Ge", "Ge", "Sc", "Ge", "Sc", "Sc", "Cu", "Cu", "Cu", "Ga", "Cu", "Ga", "Ga", "Cu", "Sc", "Cu", "Sc", "Sc", "Cu", "Cu", "Cu", "Ga", "Ga", "Ga", "Cu", "Cu", "Cu", "Sc", "Sc", "Sc", "Cu", "Cu", "Cu", "Ga", "Ga", "Ga", "Cu", "Cu", "Cu", "Sc", "Sc", "Sc", "Cu", "Cu", "Cu", "Ga", "Ga", "Ga", "Cu", "Cu", "Cu", "Sc", "Sc", "Sc", "Cu", "Cu", "Cu", "Ga", "Ga", "Ga", "Cu", "Cu", "Cu", "Sc", "Sc", "Sc"], "cartesian_positions_angstrom": [[-7.312, -3.556, -14.731], [-4.761, -11.679, -14.578], [-6.024, -7.28, -14.29], [-1.872, -4.254, -14.208], [-8.619, -8.183, -14.074], [-3.296, -0.395, -14.048], [-3.797, -9.115, -13.468], [-6.017, -0.825, -13.789], [-4.569, -5.037, -13.546], [-6.25, -9.797, -13.32], [-8.819, -10.713, -13.021], [-8.539, -1.874, -12.917], [-7.465, -5.461, -12.728], [-3.212, -2.709, -12.7], [-5.785, -3.086, -12.753], [-2.395, -5.768, -12.348], [-11.506, -11.277, -12.323], [-4.672, -7.105, -12.132], [-7.341, -7.953, -11.761], [-10.074, -8.432, -11.63], [-6.186, -11.99, -11.755], [-5.128, -0.771, -11.179], [-9.33, -3.836, -11.134], [-7.824, -10.201, -10.861], [-4.278, -4.376, -10.699], [-7.02, -3.029, -10.678], [-5.061, -9.483, -10.485], [-2.726, -1.938, -10.328], [-9.061, -6.165, -10.265], [-6.241, -6.542, -10.033], [-10.432, -10.311, -9.775], [-8.239, -0.712, -9.776], [-6.411, -11.293, -8.914], [-2.011, -4.004, -8.736], [-10.0, -8.016, -8.618], [-6.168, -4.313, -8.652], [-5.988, -0.253, -8.394], [-6.053, -8.378, -8.295], [-4.056, -3.994, -7.256], [-8.102, -4.005, -7.142], [-8.004, -11.92, -7.114], [-3.964, -7.973, -7.088], [-0.155, -0.033, -7.116], [-8.09, -8.045, -7.047], [-8.047, -6.005, -5.688], [-8.028, -2.0, -5.671], [-4.009, -5.954, -5.699], [-3.981, -1.973, -5.759], [-8.051, -10.005, -5.616], [-3.988, -10.04, -5.701], [-6.02, -10.033, -4.257], [-6.02, -6.02, -4.257], [-10.033, -10.033, -4.257], [-2.007, -6.02, -4.257], [-2.007, -2.007, -4.257], [-6.02, -2.007, -4.257], [-6.02, -8.027, -2.838], [-6.02, -4.013, -2.838], [-10.033, -8.027, -2.838], [-2.007, -4.013, -2.838], [-2.007, 0.0, -2.838], [-6.02, 0.0, -2.838], [-4.013, -12.04, -1.419], [-4.013, -8.027, -1.419], [-8.027, -12.04, -1.419], [-8.027, -8.027, -1.419], [-8.027, -4.013, -1.419], [-4.013, -4.013, -1.419], [-4.013, -10.033, 0.0], [-4.013, -6.02, 0.0], [-8.027, -10.033, 0.0], [-8.027, -6.02, 0.0], [-8.027, -2.007, 0.0], [-4.013, -2.007, 0.0], [-6.02, -2.007, 1.419], [-10.033, -10.033, 1.419], [-2.007, -2.007, 1.419], [-6.02, -10.033, 1.419], [-6.02, -6.02, 1.419], [-2.007, -6.02, 1.419], [-6.02, 0.0, 2.838], [-10.033, -8.027, 2.838], [-2.007, 0.0, 2.838], [-6.02, -8.027, 2.838], [-6.02, -4.013, 2.838], [-2.007, -4.013, 2.838], [-4.013, -4.013, 4.257], [-8.027, -12.04, 4.257], [-8.027, -4.013, 4.257], [-4.013, -12.04, 4.257], [-4.013, -8.027, 4.257], [-8.027, -8.027, 4.257], [-3.997, -2.008, 5.676], [-8.113, -10.016, 5.654], [-8.078, -2.014, 5.667], [-4.157, -10.018, 5.67], [-3.927, -6.028, 5.738], [-7.958, -6.036, 5.725], [-6.043, -2.055, 7.039], [-10.174, -9.81, 7.008], [-9.926, -6.085, 7.184], [-2.016, -1.948, 7.135], [-5.932, -6.054, 7.208], [-6.137, -9.941, 7.184], [-9.957, -11.958, 8.177], [-1.791, -3.995, 8.44], [-5.858, -3.982, 8.622], [-1.914, 0.032, 8.666], [-5.741, -8.015, 8.788], [-10.087, -7.857, 8.958], [-8.291, -10.105, 9.033], [-11.766, -11.502, 9.8], [-3.634, -3.986, 10.047], [-7.967, -3.832, 10.086], [-5.868, -1.539, 10.304], [-7.806, -7.865, 10.428], [-3.173, -6.422, 10.786], [-6.046, -5.649, 10.934], [-3.291, 0.003, 10.781], [-5.317, -9.446, 11.12], [-0.971, -1.545, 11.183], [-8.82, -5.887, 11.466], [-3.533, -2.278, 11.725], [-8.064, -9.984, 11.842], [-11.135, -11.111, 12.298], [-8.043, -3.826, 12.611], [-4.552, -7.143, 12.743], [-5.648, -3.13, 12.606], [-7.093, -7.599, 12.8], [-9.91, -8.186, 12.786], [-5.816, -11.608, 12.855], [-2.972, -4.614, 12.974], [-4.588, -0.39, 13.251], [-7.256, -1.38, 13.167], [-5.889, -5.264, 13.715], [-4.343, -9.397, 13.674], [-1.762, -2.026, 13.96], [-8.451, -5.85, 14.146], [-7.079, -9.905, 14.107], [-9.746, -10.362, 14.387], [-4.237, -2.746, 14.583], [-3.051, -6.668, 14.756], [-4.167, -11.666, 15.016], [-5.733, -7.491, 15.192], [-7.108, -3.277, 15.115], [-8.492, -8.152, 15.169], [-1.838, -4.126, 15.458], [-2.824, -0.129, 15.343], [-4.407, -4.858, 15.956], [-5.639, -0.861, 15.92], [-3.084, -8.929, 15.889], [-8.768, -1.728, 16.428], [-5.72, -9.872, 16.238], [-7.028, -5.558, 16.429], [-3.172, -2.283, 16.922], [-8.366, -10.398, 16.786], [-9.578, -6.41, 16.924], [-10.962, -11.014, 17.319], [-4.065, -7.018, 17.235], [-5.657, -3.124, 17.391], [-7.135, -7.89, 17.683], [-8.413, -3.825, 17.747], [-5.749, -11.848, 17.791], [-3.017, -4.589, 18.246], [-4.668, -0.592, 18.3], [-10.018, -8.718, 18.177], [-5.564, -5.413, 18.738], [-7.193, -1.292, 18.538], [-4.582, -9.286, 18.602], [-1.671, -2.159, 19.132], [-7.214, -9.945, 19.214], [-8.065, -5.868, 19.031], [-9.793, -10.796, 19.595], [-3.184, -6.793, 19.62], [-4.299, -2.815, 19.624], [-6.148, -7.685, 20.056], [-6.875, -3.483, 20.129], [-4.32, -11.518, 20.164], [-8.73, -8.035, 20.38], [-1.599, -4.388, 20.608], [-2.988, -0.258, 20.359]]}, "structure_relaxed_in_r2scan": {"lattice_angstrom": [[-8.027, 0.0, 0.0], [-4.013, -12.04, 0.0], [1.616, 2.528, 35.491]], "species": ["Cu", "Cu", "Cu", "Ga", "Ga", "Ga", "Cu", "Cu", "Cu", "Sc", "Cu", "Sc", "Sc", "Cu", "Ga", "Cu", "Ga", "Ga", "Cu", "Sc", "Cu", "Sc", "Cu", "Ge", "Sc", "Ge", "Sc", "Ge", "Ge", "Ge", "Ge", "Sc", "Ge", "Ge", "Ge", "Ge", "Ge", "Ge", "Ge", "Ge", "Ge", "Ge", "Ge", "Ge", "Ge", "Ge", "Ge", "Ge", "Ge", "Ge", "Ge", "Ge", "Ge", "Ge", "Ge", "Ge", "Ge", "Ge", "Ge", "Ge", "Ge", "Ge", "Ge", "Ge", "Ge", "Ge", "Ge", "Ge", "Ge", "Ge", "Ge", "Ge", "Ge", "Ge", "Ge", "Ge", "Ge", "Ge", "Ge", "Ge", "Ge", "Ge", "Ge", "Ge", "Ge", "Ge", "Ge", "Ge", "Ge", "Ge", "Ge", "Ge", "Ge", "Ge", "Ge", "Ge", "Ge", "Ge", "Ge", "Ge", "Ge", "Ge", "Ge", "Ge", "Ge", "Ge", "Ge", "Ge", "Ge", "Ge", "Sc", "Ge", "Ge", "Ge", "Sc", "Ge", "Ge", "Sc", "Ge", "Sc", "Sc", "Cu", "Cu", "Cu", "Ga", "Cu", "Ga", "Ga", "Cu", "Sc", "Cu", "Sc", "Sc", "Cu", "Cu", "Cu", "Ga", "Ga", "Ga", "Cu", "Cu", "Cu", "Sc", "Sc", "Sc", "Cu", "Cu", "Cu", "Ga", "Ga", "Ga", "Cu", "Cu", "Cu", "Sc", "Sc", "Sc", "Cu", "Cu", "Cu", "Ga", "Ga", "Ga", "Cu", "Cu", "Cu", "Sc", "Sc", "Sc", "Cu", "Cu", "Cu", "Ga", "Ga", "Ga", "Cu", "Cu", "Cu", "Sc", "Sc", "Sc"], "cartesian_positions_angstrom": [[-7.325, -3.554, -14.72], [-4.782, -11.692, -14.566], [-6.079, -7.248, -14.284], [-1.9, -4.265, -14.223], [-8.646, -8.188, -14.071], [-3.31, -0.388, -14.075], [-3.829, -9.131, -13.474], [-6.032, -0.822, -13.773], [-4.587, -5.024, -13.552], [-6.276, -9.793, -13.301], [-8.796, -10.728, -13.014], [-8.554, -1.867, -12.904], [-7.481, -5.458, -12.686], [-3.216, -2.752, -12.706], [-5.802, -3.082, -12.727], [-2.397, -5.776, -12.365], [-11.558, -11.29, -12.32], [-4.676, -7.104, -12.162], [-7.382, -7.974, -11.756], [-10.111, -8.442, -11.634], [-6.224, -11.988, -11.752], [-5.138, -0.77, -11.173], [-9.345, -3.84, -11.108], [-7.856, -10.206, -10.822], [-4.255, -4.45, -10.735], [-7.018, -3.054, -10.652], [-5.06, -9.442, -10.494], [-2.742, -1.973, -10.346], [-9.088, -6.16, -10.271], [-6.229, -6.553, -10.073], [-10.438, -10.323, -9.769], [-8.288, -0.735, -9.759], [-6.365, -11.146, -8.866], [-1.996, -4.033, -8.716], [-9.983, -7.99, -8.642], [-6.173, -4.357, -8.644], [-5.987, -0.262, -8.386], [-6.027, -8.339, -8.267], [-4.054, -4.01, -7.249], [-8.097, -4.02, -7.124], [-7.979, -11.922, -7.124], [-3.934, -7.971, -7.077], [-0.146, -0.033, -7.107], [-8.085, -8.035, -7.048], [-8.049, -6.011, -5.676], [-8.02, -1.998, -5.671], [-4.007, -5.964, -5.691], [-3.981, -1.971, -5.763], [-8.052, -10.006, -5.621], [-3.985, -10.049, -5.702], [-6.02, -10.033, -4.257], [-6.02, -6.02, -4.257], [-10.033, -10.033, -4.257], [-2.007, -6.02, -4.257], [-2.007, -2.007, -4.257], [-6.02, -2.007, -4.257], [-6.02, -8.027, -2.838], [-6.02, -4.013, -2.838], [-10.033, -8.027, -2.838], [-2.007, -4.013, -2.838], [-2.007, 0.0, -2.838], [-6.02, 0.0, -2.838], [-4.013, -12.04, -1.419], [-4.013, -8.027, -1.419], [-8.027, -12.04, -1.419], [-8.027, -8.027, -1.419], [-8.027, -4.013, -1.419], [-4.013, -4.013, -1.419], [-4.013, -10.033, 0.0], [-4.013, -6.02, 0.0], [-8.027, -10.033, 0.0], [-8.027, -6.02, 0.0], [-8.027, -2.007, 0.0], [-4.013, -2.007, 0.0], [-6.02, -2.007, 1.419], [-10.033, -10.033, 1.419], [-2.007, -2.007, 1.419], [-6.02, -10.033, 1.419], [-6.02, -6.02, 1.419], [-2.007, -6.02, 1.419], [-6.02, 0.0, 2.838], [-10.033, -8.027, 2.838], [-2.007, 0.0, 2.838], [-6.02, -8.027, 2.838], [-6.02, -4.013, 2.838], [-2.007, -4.013, 2.838], [-4.013, -4.013, 4.257], [-8.027, -12.04, 4.257], [-8.027, -4.013, 4.257], [-4.013, -12.04, 4.257], [-4.013, -8.027, 4.257], [-8.027, -8.027, 4.257], [-3.988, -2.002, 5.678], [-8.094, -10.023, 5.634], [-8.078, -2.011, 5.668], [-4.142, -10.023, 5.662], [-3.946, -6.03, 5.725], [-7.97, -6.039, 5.708], [-6.04, -2.046, 7.033], [-10.152, -9.838, 6.978], [-9.943, -6.087, 7.15], [-2.01, -1.949, 7.146], [-5.952, -6.088, 7.186], [-6.12, -9.94, 7.172], [-9.96, -11.954, 8.186], [-1.831, -4.01, 8.433], [-5.888, -4.013, 8.576], [-1.883, 0.04, 8.683], [-5.698, -8.012, 8.791], [-10.071, -7.856, 8.928], [-8.274, -10.089, 9.009], [-11.747, -11.48, 9.808], [-3.662, -3.998, 10.061], [-7.988, -3.814, 10.068], [-5.838, -1.566, 10.299], [-7.808, -7.87, 10.454], [-3.17, -6.432, 10.755], [-6.049, -5.619, 10.949], [-3.266, 0.012, 10.771], [-5.354, -9.459, 11.125], [-0.933, -1.522, 11.227], [-8.825, -5.892, 11.46], [-3.509, -2.274, 11.71], [-8.078, -9.985, 11.838], [-11.123, -11.093, 12.334], [-8.029, -3.838, 12.601], [-4.539, -7.14, 12.721], [-5.637, -3.112, 12.611], [-7.061, -7.601, 12.806], [-9.894, -8.187, 12.808], [-5.814, -11.605, 12.866], [-2.991, -4.608, 12.979], [-4.577, -0.397, 13.226], [-7.241, -1.359, 13.201], [-5.873, -5.264, 13.708], [-4.366, -9.388, 13.659], [-1.769, -2.029, 13.954], [-8.437, -5.856, 14.133], [-7.09, -9.899, 14.111], [-9.732, -10.365, 14.411], [-4.243, -2.749, 14.588], [-3.053, -6.666, 14.758], [-4.198, -11.626, 15.029], [-5.723, -7.487, 15.184], [-7.105, -3.296, 15.107], [-8.493, -8.139, 15.181], [-1.83, -4.123, 15.435], [-2.839, -0.136, 15.339], [-4.414, -4.862, 15.956], [-5.643, -0.853, 15.914], [-3.094, -8.933, 15.888], [-8.771, -1.731, 16.423], [-5.763, -9.862, 16.255], [-7.05, -5.58, 16.419], [-3.16, -2.306, 16.914], [-8.374, -10.381, 16.798], [-9.602, -6.384, 16.922], [-10.918, -11.018, 17.309], [-4.069, -7.019, 17.253], [-5.641, -3.098, 17.362], [-7.129, -7.891, 17.681], [-8.42, -3.82, 17.751], [-5.772, -11.855, 17.792], [-3.034, -4.594, 18.256], [-4.658, -0.588, 18.3], [-10.033, -8.708, 18.191], [-5.584, -5.362, 18.721], [-7.178, -1.295, 18.548], [-4.565, -9.323, 18.61], [-1.669, -2.134, 19.139], [-7.194, -9.936, 19.223], [-8.062, -5.878, 19.032], [-9.793, -10.791, 19.608], [-3.213, -6.796, 19.633], [-4.302, -2.803, 19.616], [-6.135, -7.659, 20.041], [-6.863, -3.474, 20.184], [-4.312, -11.528, 20.201], [-8.727, -8.053, 20.416], [-1.622, -4.372, 20.596], [-2.996, -0.241, 20.384]]}}], "notes_on_the_results": {"notes": ["the chemical potentials given are in the middle of the range that the two crystals allow; the search could add or remove atoms at those, as if from a reservoir, and the interface energy includes what that gained; had the two crystals been their only source, with pure elements left over, the same cells would give about 0.9 J/m², or less if those elements reacted in turn", "at electron barriers under 0.28 eV the Fermi level is inside r²SCAN's own conduction band, whose electrons may hold the barrier up", "in all of its cells the two crystals have mixed, so the interface isn't abrupt: the barrier there is that of the mixed layer found, and not of the contact's own crystal and face, and the interface energy includes the heat of that reaction, as far as this thin cell and short search let it go"]}, "run_times": ["structure search with the learned potential PET-MAD, 2 runs (146 to 181 atoms): 549 to 988 s each on 16 vCPUs (AMD EPYC).", "r²SCAN relaxation in our DFT code, 2 runs (146 to 181 atoms): 179 to 298 s each on 16 vCPUs (AMD EPYC, Intel Xeon).", "r²SCAN single point in our DFT code (146 atoms): 387 s on 60 vCPUs (AMD EPYC).", "r²SCAN single point in our DFT code (181 atoms): 112 s on 60 vCPUs (AMD EPYC)."]}